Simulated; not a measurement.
{"formula": "BaZr4(PO4)6", "space_group": "R-3", "property": "point defect", "of": {"defect": "Al on Zr's site", "site": ["Zr", "6c", 0, 0, 0.1509]}, "method": {"name": "HSE06 supercell at one k-point, with the atoms held where r²SCAN left them after a search in PBEsol, and corrected for its size", "program": "VASP 6.6.1, with our DFT code for the band gap and the permittivities, and pydefect 0.10.1 for the correction", "known_error": "Only two deep acceptors' levels were checked, which were 0.06 and 0.13 eV deeper than measured; it binds localised holes less deeply than our study in r²SCAN, by up to 2 eV in the widest gaps."}, "notes": ["Only the nearest neighbours are listed, so longer bonds may be left out.", "The remaining notes are on the crystal's structure and ground state.", "The gap in r²SCAN is typically 20 to 30% too narrow, by our tests."], "caution": "Some of these results are doubtful; see the notes after them.", "values": {"host_band_gap_eV": 6.43, "stable_charges": [0, -1], "further_charges_may_be_stable": true, "transition_levels": [{"charges": "0/-1", "above_valence_band_eV": 0.88, "below_conduction_band_eV": 5.55}]}, "structure": {"cell": {"a": 8.673, "c": 24.121}, "sites": [["Ba", "3a", 0, 0, 0], ["Zr", "6c", 0, 0, 0.1509], ["Zr", "6c", 0, 0, 0.3522], ["P", "18f", 0.0049, 0.2885, 0.7483], ["O", "18f", -0.0201, 0.1818, 0.8013], ["O", "18f", -0.0047, 0.8129, 0.9073], ["O", "18f", 0.0733, 0.223, 0.7002], ["O", "18f", 0.0573, 0.2194, 0.3989]], "relaxed_in": "r²SCAN", "starting_structure": "a measured one from the Crystallography Open Database"}, "ground_state": {"method": "r²SCAN", "program": "our DFT code", "energy_above_hull_meV_per_atom": 0, "magnetic_order": "none"}, "notes_on_the_results": {"notes": ["Charges from +3 to −1 were calculated, in a supercell of 105 atoms whose images lie 9.5 Å apart. There, at one mean-value k-point, away from Γ, VASP relaxed 17 defect structures with PBEsol, and then, with r²SCAN, the best at each charge that the defect held. A relaxation stops, often at its first step in the second functional, once it is predicted to gain under 4 meV more in the first or 8 meV in the second, and that gain is counted. One that runs out of steps may have up to 50 meV left. The size correction (after Kumagai and Oba) uses a static permittivity of 9.3 to 12.1 by axis. Of two sites it is on the one that is lowest at a charge of −1, by 0.35 eV in PBEsol. Its other charges were started only there, and on another site its levels may differ.", "VASP then ran HSE06 on three of the defect's structures and on the perfect cell, with the atoms held. Those are the states that were stable in r²SCAN or might become so, and the hybrid hasn't tested any other charge. The valence-band top is the perfect cell's highest level, moved by r²SCAN's step from its k-point to the true top, and the gap of 6.4 eV is HSE06's by our DFT code.", "As the Fermi level rises through the gap, the defect's charge goes from 0 to −1. (0/−1) lies 0.88 eV above the valence-band top and 5.55 eV below the conduction-band bottom. No positive state was found to be stable in the gap (but no starting structure put a second hole into the first one's distortion).", "Counting from the valence-band top, the study from r²SCAN's energies, in the same gap, has (0/−1) at 1.72 eV. That study's energy at a charge of 0 isn't plain r²SCAN's, whose self-interaction tends to spread a carrier. The trapped hole's energy is taken from its orbital, as calculated in the same structure without that carrier.", "At a charge of −1, it has 6 O at 1.87 to 2.00 Å, where Zr had 6 O at 2.03 to 2.13 Å. At a charge of 0, with one unpaired electron and 68% of the atoms' spin on one O, it has 6 O at 1.80 to 2.25 Å, where Zr had 6 O at 2.03 to 2.13 Å.", "With self-interaction taken out, the study in r²SCAN traps a hole 1.72 eV from the valence-band top, at a charge of 0. Methods can differ by half an eV or more on such a carrier, even on one structure.", "HSE06 often makes so wide a gap too narrow, by a few tenths of an eV or, in the widest, by over 2 eV, so levels may lie further from one edge or both than is given, and one just inside the true gap may be missed."]}, "run_times": {"this_property": ["Our DFT code, r²SCAN single point (35 atoms, 25 k-points): 15 s on 4 vCPUs (AMD EPYC).", "Our DFT code, HSE06 single point with band energies (35 atoms, 16 k-points, bands at 2 k-points): 2.0 min on 16 vCPUs (AMD EPYC).", "Our DFT code, r²SCAN single point with band energies (35 atoms, 50 k-points, bands at 4 k-points): 12 s on 16 vCPUs (AMD EPYC).", "Our DFT code, r²SCAN DFPT Γ-point phonons, permittivity and Born charges with their ground state (35 atoms, 25 k-points, further k-points of its own for the field's response): 83 s on 16 vCPUs (AMD EPYC).", "pydefect, finite-size charge corrections, 29 runs: 2 to 5 s each on 4 vCPUs, summing to 88 s.", "Its runs, timed or not, include those on the perfect crystal, and the semilocal search for the defect's structures."]}}